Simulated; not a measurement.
{"formula": "Sr3Sc2O6", "space_group": "I4/mmm", "property": "electronic permittivity and Born charges", "method": {"name": "HSE06 perturbation theory, with the ions held, on the structure from r²SCAN", "program": "dft", "known_error": "In our tests of HSE06 on 19 crystals without moments, the electronic permittivity was typically 2% from the measured one, and at worst 35% too low."}, "notes": ["The indices and the reflectance, at normal incidence, hold well below the gap and above the vibrations, and the polarisability is by Clausius and Mossotti's relation. A single permittivity is a mean over directions, and the single index and the reflectance follow from the mean electronic permittivity. The principal indices are listed lowest first, and the birefringence is their spread.", "Tensors have x along a and y in the plane of a and b, and a Born tensor is that of the atom at its site's listed position, with a row for each direction of the field. An element's sites are numbered in the structure's order.", "The structure's stability wasn't tested in HSE06.", "The remaining notes are on the crystal's structure and ground state.", "The gap in r²SCAN is typically 20 to 30% too narrow, by our tests."], "values": {"electronic_permittivity": 3.52, "refractive_index": 1.88, "principal_refractive_indices": [1.874, 1.878, 1.878], "birefringence": 0.004, "reflectance_below_the_gap": 0.093, "electronic_polarisability_Å3_per_formula_unit": 18.0, "electronic_permittivity_tensor": [[3.53, 0, 0], [0, 3.53, 0], [0, 0, 3.51]], "born_charges_e": [{"site": "Sr1", "mean": 2.47, "tensor": [[2.21, 0, 0], [0, 2.21, 0], [0, 0, 2.99]]}, {"site": "Sr2", "mean": 2.41, "tensor": [[2.29, 0, 0], [0, 2.29, 0], [0, 0, 2.65]]}, {"site": "Sc", "mean": 3.46, "tensor": [[3.9, 0, 0], [0, 3.9, 0], [0, 0, 2.57]]}, {"site": "O1", "mean": -2.22, "tensor": [[-1.79, 0, 0], [0, -1.79, 0], [0, 0, -3.07]]}, {"site": "O2", "mean": -2.45, "tensor": [[-3.44, 0, 0], [0, -2.07, 0], [0, 0, -1.83]]}]}, "structure": {"cell": {"a": 4.056, "c": 20.066}, "sites": [["Sr", "2a", 0, 0, 0], ["Sr", "4e", 0, 0, 0.1811], ["Sc", "4e", 0, 0, 0.3986], ["O", "4e", 0, 0, 0.3013], ["O", "8g", 0, 0.5, 0.0826]], "relaxed_in": "r²SCAN", "starting_structure": "a calculated one, made by putting other elements into a structure from the Materials Project or the Crystallography Open Database and relaxing it with the learned potential PET-OMat"}, "ground_state": {"method": "r²SCAN", "program": "dft", "energy_above_hull_meV_per_atom": 35, "magnetic_order": "none"}, "run_times": {"this_property": ["HSE06 single point (11 atoms, 25 k-points): 7 s on 16 vCPUs (AMD EPYC).", "HSE06 DFPT permittivity and Born charges with their ground state (11 atoms, 25 k-points): 2.1 min on 16 vCPUs (AMD EPYC).", "Together these used 36 vCPU-minutes."]}}